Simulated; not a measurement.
{"formula": "La2Rh4PtAs3", "space_group": "P-4m2", "property": "electric field gradients and quadrupole couplings", "method": {"name": "r²SCAN", "program": "dft", "known_error": "In our tests on 74 crystals, 83 quadrupole couplings of various elements lay typically 10% from the measured ones, and within 25% four times in five, though small ones can be far off."}, "notes": ["The gradients are for atoms at rest. Vzz is the tensor's principal value of largest size. A coupling is the size of eQVzz/h, for the isotope's tabulated quadrupole moment Q (Stone, IAEA, INDC(NDS)-0833, 2021). A site's number counts its element's sites in the structure's order.", "Spin–orbit coupling is left out, which can move the gradients at and beside Pt. In our tests it moved some heavy elements' by next to nothing, and Bi's in Bi₂Se₃ by over half."], "caution": "Some of these results are doubtful; see the notes after them.", "values": {"sites": {"La": {"Vzz_1e21_V_per_m2": 4.1, "asymmetry": 0.04, "isotope": "139La", "quadrupole_coupling_size_MHz": 20.4, "highest_NQR_line_MHz": 4.37}, "Rh1": {"Vzz_1e21_V_per_m2": -1.08, "asymmetry": 0.0}, "Rh2": {"Vzz_1e21_V_per_m2": -0.82, "asymmetry": 0.0}, "Rh3": {"Vzz_1e21_V_per_m2": -6.26, "asymmetry": 0.48}, "Pt": {"Vzz_1e21_V_per_m2": null}, "As1": {"Vzz_1e21_V_per_m2": -13.2, "asymmetry": 0.0, "Vzz_axis": "along c", "isotope": "75As", "quadrupole_coupling_size_MHz": 99.0, "highest_NQR_line_MHz": 49.5}, "As2": {"Vzz_1e21_V_per_m2": -7.21, "asymmetry": 0.02, "Vzz_axis": "along c (towards a neighbouring Rh)", "isotope": "75As", "quadrupole_coupling_size_MHz": 54.2, "highest_NQR_line_MHz": 27.1}}}, "structure": {"cell": {"a": 4.085, "c": 11.152}, "sites": [["La", "2g", 0, 0.5, 0.2676], ["Rh", "1a", 0, 0, 0], ["Rh", "1b", 0.5, 0.5, 0], ["Rh", "2g", 0, 0.5, 0.6643], ["Pt", "1c", 0.5, 0.5, 0.5], ["As", "1d", 0, 0, 0.5], ["As", "2g", 0, 0.5, 0.8756]], "relaxed_in": "r²SCAN", "starting_structure": "a calculated one from the Alexandria database"}, "ground_state": {"method": "r²SCAN", "program": "dft", "energy_above_hull_meV_per_atom": 103, "magnetic_order": "none"}, "notes_on_the_results": {"notes": ["In 10²¹ V/m², Vzz comes out as −5.48 (asymmetry 0.00) at Pt. That isn't given as a value, since it's what is left of large parts that cancel, on which our codes have disagreed.", "By Löwdin's projections, As1's p orbital along the axis of Vzz holds 1.26 electrons, and the two across it 1.15 each on average; As2's p orbital along the axis of Vzz holds 1.19 electrons, and the two across it 1.16 each on average. These counts move charge from anions to cations, so they compare only between sites with like neighbours, and to about 0.03 electron. In our tests an imbalance of under 0.2 electron followed the gradient poorly.", "At La, Rh1, Rh2 and Rh3, a coarser mesh of k-points may change the gradient by up to a quarter, or by 0.04 × 10²¹ V/m² where it is small."]}, "run_times": {"this_property": ["r²SCAN single point with electric field gradients (10 atoms, 2,000 k-points): 19 s on 16 vCPUs (AMD EPYC).", "r²SCAN single point with electric field gradients (10 atoms, 968 k-points): 70 s on 4 vCPUs (Intel Xeon).", "r²SCAN single point (10 atoms, 432 k-points): 57 s on 4 vCPUs (Intel Xeon).", "Together these used 14 vCPU-minutes."]}}